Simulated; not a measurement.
{"formula": "Sn5O2(PO4)2", "space_group": "P-1", "property": "spin–orbit splittings at the band edges", "method": {"name": "r²SCAN with spin–orbit coupling", "program": "dft", "known_error": "In our tests on 11 semiconductors with no atom heavier than tellurium, r²SCAN's split-off energies were typically 5% under the measured ones (in Carrier and Wei, arXiv:cond-mat/0403409), while its gaps are usually too narrow, and its spin splittings have had only one test against measurement (Sakano et al., arXiv:1205.3005)."}, "notes": ["The bands, and so the gap, were made self-consistent with spin–orbit coupling, with no atom moved.", "The crystal has an inversion, which with time reversal keeps every level twofold, so no band's spins are split.", "Coordinates of k are in the reciprocal axes of the conventional cell.", "The remaining notes are on the crystal's structure and ground state.", "The gap in r²SCAN is typically 20 to 30% too narrow, by our tests."], "values": {"r²SCAN_gap_without_the_coupling_eV": 3.03, "r²SCAN_gap_with_the_coupling_eV": 3.01, "valence_top_at": "zone-boundary point k = (0, 0, 0.5)", "conduction_bottom_at": "zone-boundary point k = (0, 0, 0.5)", "valence_spin_splitting_meV": 0, "valence_spin_splitting_coefficient_α_eV_Å": 0, "conduction_spin_splitting_meV": 0, "conduction_spin_splitting_coefficient_α_eV_Å": 0}, "structure": {"cell": {"a": 7.209, "b": 7.233, "c": 12.994, "alpha": 88.56, "beta": 86.54, "gamma": 61.73}, "sites": [["Sn", "2i", -0.0023, 0.3064, 0.3349], ["Sn", "2i", 0.062, 0.7664, 0.3684], ["Sn", "2i", 0.1964, 0.194, 0.8819], ["Sn", "2i", 0.325, 0.6928, 0.1249], ["Sn", "2i", 0.4432, 0.7828, 0.6414], ["P", "2i", 0.0617, 0.8029, 0.8954], ["P", "2i", 0.4768, 0.2385, 0.6223], ["O", "2i", 0.061, 0.7084, 0.212], ["O", "2i", 0.0792, 0.7089, 0.0062], ["O", "2i", 0.1112, 0.6266, 0.8172], ["O", "2i", 0.1154, 0.9093, 0.6494], ["O", "2i", 0.1673, 0.025, 0.1144], ["O", "2i", 0.2232, 0.8839, 0.8808], ["O", "2i", 0.3194, 0.4737, 0.6134], ["O", "2i", 0.3473, 0.7908, 0.3051], ["O", "2i", 0.3582, 0.1197, 0.6655], ["O", "2i", 0.4105, 0.8519, 0.4824]], "relaxed_in": "r²SCAN", "starting_structure": "a calculated one from the Materials Project"}, "ground_state": {"method": "r²SCAN", "program": "dft", "energy_above_hull_meV_per_atom": 0, "magnetic_order": "none"}, "notes_on_the_results": {"notes": ["Without the coupling, neither edge is a threefold level that lies clear of the other bands, so no split-off energy is given."]}, "run_times": {"this_property": ["r²SCAN+SOC single point with band energies (34 atoms, 18 k-points, with a search for the band edges over many further k-points): 43 s on 16 vCPUs (AMD EPYC)."]}}